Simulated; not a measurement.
{"material": "amorphous Si₇₇Al₁₆Ti₇ oxide", "family": "silicate glasses and oxynitrides", "design": {"base": "Si", "second": "Ti", "second_percent": 7, "third": "Al", "third_percent": 16, "fourth": null, "fourth_percent": 0, "nitrogen": 0}, "nominal_atomic_percent": {"Al": 5.48, "O": 65.75, "Si": 26.37, "Ti": 2.4}, "method": "One cell of this glass, which learned potentials quenched from the melt and DFT then relaxed. One cell's values scatter about the glass's. Springs kept the hot anions from pairing. So fast a quench leaves more disorder than a real glass has, and the composition may really crystallise or unmix. VASP then calculated the cells in r²SCAN+rVV10 at one k-point, without spin. A cell counts as relaxed if no force is over 0.15 eV/Å. A learned potential proposes how the ions follow a strain or a field, and directions in which it slides are pinned. That can leave one cell's modulus a fifth too high. The moduli are Voigt's averages, an upper bound. Neighbours are counted within 1.32 times the cation's usual distance to its three nearest anions, and their means are over the cations. The mean bond length averages each kind of bond's median. The formation energy is from the elements' crystals and molecules, whose runs had their own cutoff and k-meshes, with no correction. The electrons' responses are plain r²SCAN's. The spectrum is of independent electrons on a finer mesh, with the empty bands raised by HSE06's shift. Tauc's line is fitted where α is 30,000 to 200,000 per cm, and no gap is given where it ends well below the cells' lowest transitions. The index is at 633 nm, from ε∞ in a finite field, with that spectrum's dispersion.", "check_against_measurements": {"summary": "Against measurements on dense films and bulk glasses of oxides and oxynitrides, this method's mean error, and its root-mean-square error in a change, were: density 1% low and 5% (45 cases); Young's modulus 18% low and 21% (29 cases); index 1% high and 3% (34 cases); dielectric constant κ 3% low and 37% (76 cases); Tauc gap 13% low and 23% (31 cases, and 1 with no value). Over amorphous materials of all sorts, they were 1% high and 2% for 50 bond lengths, and 1% high and 13% for 53 coordination numbers. No formation energy or thermal conductivity was compared.", "properties": {"density": {"bar": "met", "least_change_taken_as_resolved": "12%"}, "Young's modulus": {"bar": "missed, with an error in a change of 21% (23% among films), against a bar of 11% and 64% for predicting no change", "least_change_taken_as_resolved": "26%"}, "refractive index": {"bar": "missed, with an error in a change of 4.1% among films, against a bar of 3.5% and 19% for predicting no change", "least_change_taken_as_resolved": "7%"}, "dielectric constant κ": {"bar": "missed, with an error in a change of 37% (45% among films), against a bar of 15% and 90% for predicting no change", "least_change_taken_as_resolved": "57%"}, "Tauc gap": {"bar": "missed, with an error in a change of 23%, against a bar of 9% and 39% for predicting no change", "least_change_taken_as_resolved": "26%"}, "mean bond length": {"bar": "missed, with an error in a change of 2.7% among films, against a bar of 2% and 22% for predicting no change", "least_change_taken_as_resolved": "4%"}, "mean coordination number": {"bar": "missed, with an error in a change of 13% (15% among films), against a bar of 10% and 69% for predicting no change", "least_change_taken_as_resolved": "17%"}}}, "atoms_in_the_cell": {"Al": 6, "O": 67, "Si": 26, "Ti": 3}, "density_g_per_cm3": 2.306, "youngs_modulus_gpa": 66.524, "mean_coordination": 4.029, "mean_bond_length_angstrom": 1.658, "formation_energy_ev_per_atom": -3.002, "bulk_modulus_gpa": 37.257, "shear_modulus_gpa": 27.663, "failures": [], "structure_from_the_learned_potential": {"cubic_cell_side_angstrom": 11.491, "positions_angstrom": {"Al": [[0.088, 4.244, 5.553], [3.807, 7.945, 10.824], [2.861, 4.381, 5.154], [8.72, 8.101, 8.709], [2.063, 1.631, 5.743], [7.626, 3.51, 11.164]], "O": [[9.129, 4.38, 10.836], [1.311, 1.971, 10.617], [6.993, 0.643, 3.463], [8.241, 7.446, 10.359], [4.419, 10.542, 4.993], [7.031, 9.484, 0.321], [8.34, 3.427, 7.563], [6.58, 4.953, 11.471], [2.217, 0.004, 0.466], [6.198, 5.316, 3.683], [1.344, 7.797, 3.918], [5.903, 2.871, 2.574], [8.897, 0.349, 10.123], [1.472, 2.103, 7.325], [6.299, 11.361, 9.847], [0.313, 4.464, 10.924], [7.24, 7.402, 4.84], [5.638, 8.711, 6.483], [5.819, 3.041, 7.287], [8.026, 9.591, 5.976], [4.031, 4.684, 2.384], [10.291, 10.434, 7.021], [1.664, 5.682, 2.048], [4.141, 9.613, 0.242], [1.56, 3.255, 4.886], [10.398, 5.842, 1.183], [6.608, 5.139, 8.708], [6.978, 2.753, 9.726], [2.987, 6.01, 4.974], [9.041, 0.315, 5.178], [9.33, 1.855, 3.142], [5.322, 7.318, 10.302], [10.396, 8.133, 8.343], [3.347, 3.973, 6.879], [2.245, 11.194, 9.373], [11.447, 11.196, 10.528], [2.755, 3.95, 0.245], [8.036, 9.635, 9.052], [2.054, 0.323, 4.615], [3.688, 10.108, 7.589], [1.131, 9.425, 7.682], [3.136, 10.384, 2.669], [10.511, 3.156, 1.245], [7.981, 0.252, 7.598], [8.061, 5.06, 5.593], [7.688, 2.562, 5.1], [9.621, 9.594, 11.403], [2.781, 8.568, 9.59], [2.247, 3.927, 9.226], [8.546, 7.725, 1.427], [8.003, 2.345, 0.896], [8.643, 5.791, 3.161], [7.734, 7.417, 7.472], [3.153, 8.458, 5.722], [11.364, 5.753, 4.747], [10.146, 3.339, 5.643], [3.822, 1.573, 6.102], [4.33, 1.055, 3.343], [10.47, 7.657, 3.18], [4.532, 3.688, 4.787], [9.959, 0.538, 1.01], [3.284, 6.665, 0.535], [3.573, 7.668, 3.042], [11.109, 8.246, 5.793], [5.669, 0.494, 1.174], [1.782, 8.91, 0.972], [0.878, 4.682, 7.055]], "Si": [[6.949, 3.579, 8.369], [1.415, 0.367, 10.58], [9.422, 1.983, 1.543], [11.116, 9.037, 7.239], [2.433, 9.772, 8.581], [8.614, 3.586, 5.983], [8.833, 10.888, 6.476], [2.807, 10.166, 1.12], [1.607, 3.551, 10.653], [7.786, 11.197, 9.121], [4.567, 2.924, 6.365], [4.281, 9.509, 6.224], [9.959, 11.169, 11.141], [7.17, 8.249, 6.233], [5.761, 1.25, 2.617], [10.414, 4.47, 0.282], [8.377, 8.585, 0.089], [7.553, 5.908, 4.339], [2.878, 7.497, 4.516], [1.859, 3.618, 7.711], [5.236, 4.127, 3.291], [9.535, 6.732, 2.216], [8.266, 1.331, 4.216], [11.336, 7.314, 4.514], [2.996, 5.172, 1.242], [3.445, 11.339, 3.964]], "Ti": [[6.667, 6.165, 10.203], [2.058, 7.467, 2.055], [5.796, 10.688, 11.43]]}}, "structure_relaxed_by_dft": {"cubic_cell_side_angstrom": 11.491, "positions_angstrom": {"Al": [[0.092, 4.245, 5.537], [3.811, 7.942, 10.832], [2.872, 4.398, 5.161], [8.709, 8.087, 8.717], [2.071, 1.636, 5.73], [7.626, 3.5, 11.169]], "O": [[9.124, 4.375, 10.837], [1.309, 1.968, 10.61], [6.984, 0.65, 3.46], [8.246, 7.448, 10.377], [4.452, 10.568, 4.979], [7.021, 9.486, 0.308], [8.348, 3.431, 7.575], [6.583, 4.938, 0.006], [2.222, 11.49, 0.457], [6.203, 5.324, 3.672], [1.338, 7.788, 3.924], [5.904, 2.882, 2.562], [8.879, 0.335, 10.146], [1.48, 2.103, 7.314], [6.279, 11.344, 9.843], [0.314, 4.456, 10.922], [7.256, 7.401, 4.842], [5.647, 8.724, 6.477], [5.824, 3.051, 7.293], [8.05, 9.575, 6.0], [4.024, 4.698, 2.39], [10.296, 10.446, 7.046], [1.644, 5.657, 2.032], [4.136, 9.595, 0.25], [1.574, 3.266, 4.877], [10.397, 5.859, 1.167], [6.62, 5.133, 8.738], [6.979, 2.736, 9.733], [3.01, 6.024, 4.968], [9.023, 0.302, 5.186], [9.325, 1.857, 3.156], [5.335, 7.31, 10.344], [10.384, 8.13, 8.344], [3.356, 3.966, 6.877], [2.243, 11.193, 9.359], [11.444, 11.197, 10.525], [2.764, 3.939, 0.24], [8.04, 9.626, 9.052], [2.059, 0.319, 4.615], [3.685, 10.119, 7.568], [1.136, 9.411, 7.679], [3.15, 10.384, 2.667], [10.506, 3.174, 1.263], [7.974, 0.251, 7.614], [8.057, 5.052, 5.593], [7.685, 2.555, 5.12], [9.622, 9.597, 11.428], [2.811, 8.573, 9.582], [2.244, 3.929, 9.22], [8.534, 7.729, 1.444], [8.005, 2.343, 0.905], [8.657, 5.781, 3.165], [7.723, 7.4, 7.482], [3.172, 8.489, 5.671], [11.355, 5.759, 4.747], [10.153, 3.338, 5.656], [3.833, 1.572, 6.092], [4.322, 1.075, 3.327], [10.48, 7.658, 3.168], [4.545, 3.697, 4.787], [9.969, 0.547, 1.02], [3.247, 6.667, 0.525], [3.524, 7.672, 2.992], [11.093, 8.263, 5.79], [5.667, 0.496, 1.163], [1.758, 8.915, 0.969], [0.899, 4.689, 7.028]], "Si": [[6.954, 3.574, 8.38], [1.417, 0.362, 10.571], [9.426, 1.99, 1.556], [11.115, 9.039, 7.248], [2.442, 9.771, 8.57], [8.619, 3.585, 5.993], [8.835, 10.887, 6.495], [2.805, 10.162, 1.124], [1.61, 3.545, 10.649], [7.776, 11.185, 9.134], [4.581, 2.922, 6.357], [4.296, 9.53, 6.206], [9.964, 11.172, 11.154], [7.175, 8.242, 6.238], [5.756, 1.26, 2.607], [10.416, 4.475, 0.28], [8.375, 8.588, 0.103], [7.557, 5.905, 4.337], [2.884, 7.504, 4.489], [1.865, 3.618, 7.704], [5.236, 4.136, 3.286], [9.534, 6.729, 2.215], [8.258, 1.326, 4.225], [11.329, 7.322, 4.52], [2.991, 5.168, 1.236], [3.452, 11.347, 3.956]], "Ti": [[6.676, 6.154, 10.235], [1.989, 7.455, 2.034], [5.775, 10.682, 11.429]]}}, "run_times": ["melt and quench on the learned potential PET-MAD-S 1.6 (with VASP's single points, to correct its pressure), 6 runs (97 to 102 atoms): 7,394 to 8,095 s each on 4 vCPUs (AMD EPYC).", "r²SCAN+rVV10 relaxation in VASP, 6 runs (97 to 102 atoms): 190 to 1,522 s each on 16 vCPUs (AMD EPYC).", "r²SCAN response to a field in VASP, 4 runs (97 to 102 atoms): 863 to 1,554 s each on 16 vCPUs (AMD EPYC).", "r²SCAN response to a field in VASP (again, by damped steps, as the Born charges had missed their sum rule), 4 runs (97 to 102 atoms): 964 to 1,747 s each on 16 vCPUs (AMD EPYC, Intel Xeon).", "r²SCAN+rVV10 force constants in VASP, 4 runs (97 to 102 atoms): 577 to 1,564 s each on 16 vCPUs (AMD EPYC, Intel Xeon).", "r²SCAN+rVV10 elastic constants in VASP, 6 runs (97 to 102 atoms): 450 to 1,204 s each on 16 vCPUs (AMD EPYC, Intel Xeon).", "HSE06 levels in VASP, 4 runs (97 to 102 atoms): 97 to 168 s each on 16 vCPUs (AMD EPYC, Intel Xeon).", "r²SCAN optical spectrum in VASP, 4 runs (97 to 102 atoms): 394 to 768 s each on 16 vCPUs (AMD EPYC, Intel Xeon)."]}